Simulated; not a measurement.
{"formula": "Hf3Ir5B2", "space_group": "P4/mbm", "property": "orbital make-up of the electronic states", "method": {"name": "r²SCAN, with Löwdin's projections of the states", "program": "our DFT code", "known_error": "In our tests on 61 crystals, our DFT code and VASP agreed within 0.05 eV on a centre and 1 point on a share nine times in ten, but another choice of orbitals often changes a share by 10 to 60% of itself, and typically moves a centre by 0.1 eV, or by 0.3 for an early metal's d and 0.7 for a metal's p."}, "notes": ["Our DFT code projects the states on free atoms' orbitals, made orthogonal by Löwdin's method, and our own script averages over energy, so counts and shares are approximate.", "A shell's centre is the mean energy of the middle 80% of its filled states, over all its element's atoms, and its marks are the means around their 10% and 90% points. Its count includes its share of the bonds, so a formally empty shell has one too.", "Energies are from the Fermi level, and states are counted down to −12 eV, or −17 for Hf 5d and B 2p. A shell may have gaps between its marks, so its centre is a mean and needn't be a level. Weight in a distant band can pull a mark far out, and the centre too.", "Densities of states are of both spins, and are converged to about 5%, except beside narrow peaks and in dips. Those at the Fermi level are averaged over about 0.1 eV, so beside a steep edge they take in its tail.", "The rest of the states lies in shells that aren't named, such as most elements' outer s, or in no orbital, as between the atoms. Most metals' empty p shells aren't projected on, so their neighbours' counts and shares take in part of that weight.", "These states are calculated without spin–orbit coupling, which would split Hf 5d and Ir 5d."], "structure": {"cell": {"a": 9.236, "c": 3.376}, "sites": [["Hf", "2a", 0, 0, 0], ["Hf", "4g", 0.1761, 0.6761, 0], ["Ir", "2c", 0, 0.5, 0.5], ["Ir", "8j", 0.0727, 0.2202, 0.5], ["B", "4g", 0.3812, 0.8812, 0]], "relaxed_in": "r²SCAN", "starting_structure": "a measured one from the Crystallography Open Database"}, "values": {"filled_shells": {"Hf 5d": {"electrons_per_atom": 2.9, "centre_eV": -3.82, "lower_mark_eV": -6.9, "upper_mark_eV": -1.4}, "Ir 5d": {"electrons_per_atom": 7.9, "centre_eV": -3.99, "lower_mark_eV": -6.7, "upper_mark_eV": -1.8}, "B 2p": {"electrons_per_atom": 2.6, "centre_eV": -5.5, "lower_mark_eV": -8.0, "upper_mark_eV": -1.9}}, "states_at_the_fermi_level_per_eV_per_atom": 0.23, "mean_states_per_eV_per_atom_in_ranges_from_the_fermi_level": {"−1.5 to 0 eV": 0.31, "−0.3 to 0 eV": 0.24, "0 to 0.3 eV": 0.31, "0 to 1.5 eV": 0.69}, "shares_at_the_fermi_level_percent": {"Ir 5d": 45, "Hf 5d": 29, "B 2p": 12, "the rest": 14}, "states_at_the_fermi_level_per_eV_per_atom_of_its_element": {"Hf 5d": 0.23, "Ir 5d": 0.21, "B 2p": 0.14}}, "ground_state": {"method": "r²SCAN", "program": "our DFT code", "energy_above_hull_meV_per_atom": 83, "magnetic_order": "none"}, "notes_on_the_results": {"notes": ["Within 1.5 eV of the Fermi level the density of states, per eV and atom and averaged over about 0.1 eV, is highest (1.26) at +1.10 eV. Within 1.5 eV of the Fermi level it is lowest (0.23) at the Fermi level."]}, "run_times": {"this_property": ["Our DFT code, r²SCAN single point with density of states (20 atoms, 176 k-points, 931-point k-mesh for the density of states): 38 s on 16 vCPUs (AMD EPYC)."]}}